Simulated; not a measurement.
{"formula": "La4N2Se2S", "space_group": "C2/m", "property": "surface energy and band edges", "of": {"face": "(2 0 -1)", "termination": "half a plane of S, with La at 1.59 Å beneath it as cut"}, "method": {"name": "r²SCAN on a slab, with HSE06 for the band edges that are marked so", "program": "dft", "known_error": "In our tests on ten faces, ionisation energies were on average 0.4 eV off in HSE06 and 0.8 in r²SCAN, and up to 1.1 and 1.7 too low (MgO), and seven faces' affinities 0.3 and 0.4 eV off on average, and up to 0.9 and 1.2; the surface energy is untested."}, "notes": ["The cut leaves half of one plane on each side, and a face that ends in a whole plane can have very different values.", "The cut breaks 8.4 La–S (2.91 to 3.12 Å) and 5.6 La–Se (3.42 Å) bonds per nm², for the two new faces together.", "The slab is bare and stoichiometric. A learned potential (PET-OMat) chose its cut and starting positions, from which r²SCAN relaxed it, with its middle held. A reconstruction may have been missed.", "The remaining notes are on the crystal's structure and ground state.", "The gap in r²SCAN is typically 20 to 30% too narrow, by our tests."], "values": {"surface_energy_J_per_m2": 0.6, "ionisation_energy_eV": 4.75, "electron_affinity_eV": 3.57, "ionisation_energy_hse06_eV": 5.07, "electron_affinity_hse06_eV": 3.43, "gap_at_face_eV": 1.19, "tensile_surface_stress_averaged_over_directions_N_per_m": 0.9, "outer_atoms_move_out_from_slab_middle_A": {"S": -0.05}}, "structure": {"cell": {"a": 15.572, "b": 4.08, "c": 7.435, "beta": 109.98}, "sites": [["La", "4i", 0.2131, 0, 0.1705], ["La", "4i", 0.4632, 0, 0.2432], ["N", "4i", 0.3277, 0, 0.0183], ["Se", "4i", 0.1275, 0, 0.5377], ["S", "2a", 0, 0, 0]], "relaxed_in": "r²SCAN", "starting_structure": "a calculated one from the Alexandria database", "slab": {"atoms": 72, "thickness_A": 24.9, "surface_cell": {"a": 8.16, "b": 8.97, "gamma": 76.9}}}, "ground_state": {"method": "r²SCAN", "program": "dft", "energy_above_hull_meV_per_atom": 21, "magnetic_order": "none"}, "run_times": {"this_property": ["The learned potential PET-OMat, first guess at the structure, which DFT may not use (9 atoms): 15 s on 4 vCPUs (Intel Xeon).", "The learned potential PET-OMat, screening and relaxations of candidate slabs, 3 runs (at most 128 atoms): from 36 s (1 face) to 2.4 min (15 faces) on 16 vCPUs (Intel Xeon), summing to 3.6 min.", "r²SCAN relaxation in a fixed cell, 6 runs (cell with vacuum): from 15 s (18 atoms, 8 k-points, 6 steps) to 50 s (54 atoms, 4 k-points, 5 steps) on 16 vCPUs, summing to 3.5 min.", "r²SCAN single point, 6 runs: from 13 s (9 atoms, 72 k-points) to 49 s (54 atoms, 2 k-points, cell with vacuum) on 4 vCPUs (AMD EPYC), summing to 2.5 min.", "r²SCAN single point, 6 runs (cell with vacuum): from 14 s (27 atoms, 15 k-points) to 50 s (54 atoms, 9 k-points) on 16 vCPUs, summing to 3.1 min.", "r²SCAN single point with band energies, 3 runs (cell with vacuum): from 31 s (27 atoms, 15 k-points, bands at 35 k-points) to 1.7 min (72 atoms, 9 k-points, bands at 20 k-points) on 16 vCPUs (AMD EPYC), summing to 3.8 min.", "r²SCAN single point with band energies, 2 runs (9 atoms, bands at 1 k-point): 8 s (36 k-points) and 12 s (80 k-points) on 4 vCPUs (Intel Xeon).", "HSE06 single point with band energies (9 atoms, 80 k-points, bands at 1 k-point): 23 s on 16 vCPUs (Intel Xeon).", "HSE06 single point, 3 runs (cell with vacuum): from 23 s (18 atoms, 6 k-points) to 1.9 min (54 atoms, 4 k-points) on 16 vCPUs (AMD EPYC), summing to 3.7 min.", "Together these used 5.0 vCPU-hours.", "These runs were for 3 cuts of its faces together."]}}